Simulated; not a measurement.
{"formula": "Zr3NbFe4", "space_group": "P4/mmm", "property": "magnetocrystalline anisotropy and orbital moments", "method": {"name": "r²SCAN with spin–orbit coupling, in the projected form, by second variation, summed by tetrahedra", "program": "dft", "known_error": "On 20 ferromagnetic metals in our tests, given their measured structures and orders, it had the measured easy direction for 16 and the anisotropy constant within a factor of two for 10, but another order can reverse its sign. r²SCAN has no unique form for spins that can tilt. On 60 random magnets with small cells, in the DFT code but with smearing, older PAW data and coarser k-meshes, the spin–orbit part in its multicollinear form, which we trust less, differed from the projected form's by a median of 21%, and had the other sign for 6. In the projected form, second variation came within 10% of self-consistent runs for 56 of the 58 of those that had both."}, "notes": ["In the calculated order, spins are parallel out to 2.93 Å, and opposed in half of the Fe1–Fe1 pairs at 3.14 Å and in half of the Fe2–Fe2 pairs at 3.14 Å. An element's sites are numbered as they come in the structure. The real crystal's pattern can be another.", "The anisotropy is for 0 K, and includes the dipolar energy. We haven't tested the orbital moments against measurements.", "The remaining notes are on the crystal's structure and ground state.", "r²SCAN puts the magnetic metals Cr, Fe and Co too low in energy beside many of their compounds, so one that has been made can seem unstable, most of all where that element is among its competing phases.", "r²SCAN can give a metal moments that are too large, or that the real one lacks, and can choose the wrong order."], "caution": "The crystal's structure or ground state is in some doubt; see the notes after the results.", "structure": {"cell": {"a": 3.14, "c": 12.765}, "sites": [["Zr", "1a", 0, 0, 0], ["Zr", "2g", 0, 0, 0.2517], ["Nb", "1b", 0, 0, 0.5], ["Fe", "2h", 0.5, 0.5, 0.127], ["Fe", "2h", 0.5, 0.5, 0.3853]], "relaxed_in": "r²SCAN", "starting_structure": "a guess, made by putting other elements into a known structure and scaling its cell"}, "values": {"anisotropy_constant_MJ_per_m3": 0.078, "anisotropy_energy_meV_per_magnetic_atom": 0.015, "easy_axis": "b", "hard_axis": "a", "direction_is_clear_of_the_k_point_error": true, "orbital_moments_μB": {"spins along b": {"Fe1": 0.023, "Fe2": 0.031}, "spins along c": {"Fe1": 0.023, "Fe2": 0.026}}}, "ground_state": {"method": "r²SCAN", "program": "dft", "energy_above_hull_meV_per_atom": 142, "magnetic_order": "antiferromagnetic", "kind_of_order_is_decided_in_this_method": false}, "notes_on_the_results": {"notes": ["Spin–orbit coupling is added to the collinear state by second variation. In r²SCAN the spin moments within atomic spheres are Fe1 ±1.46, Fe2 ±1.68 μB.", "The easiest direction is b. Spins along c cost 0.0154 meV per magnetic atom more, and along a, the hardest, 0.0194. The barrier between the first two is K = 0.078 MJ/m³, to within about 0.022 from the k-points and how they are summed. The order has less symmetry than the crystal, and this is for the domain whose spins are reversed by the shortest step along b and kept by that along a.", "In meV per magnetic atom, the energy along c less that along b is made of +0.0312 from spin–orbit coupling in second variation with smearing, +0.0038 from removing the smearing and −0.0197 from the dipolar fields between the atoms (without a sample's shape). Half the change in each element's spin–orbit energy is Zr +0.0311, Nb +0.0209, Fe −0.0189. That splits what two elements cause together equally between them, and would add up to the first part if second order were exact.", "Orbital moments are means over a site's atoms, projected on orthogonalised (Löwdin) atomic orbitals, in second variation, and positive where parallel to the atom's spin.", "The dipolar part is summed over the spin density of the run without spin–orbit coupling. It leaves out each atom's field on itself, taking an atom to be all the points that lie nearest to it. With touching spheres as the atoms, it would be −0.0176 meV per magnetic atom, in place of −0.0197.", "In its projected form, r²SCAN sees the spin density only along the direction that is being tested, so a tilt of the spins away from that direction has no exchange field.", "The finest k-mesh has 1,152 points. The directions' energies are summed on it by tetrahedra, which have no smearing but converge more slowly with the k-mesh. The density, the spin and orbital moments and the elements' shares have a Gaussian smearing of 0.1 eV. The PAW data and the cutoff, of 561 eV, are the defaults of the DFT code.", "The remaining notes are on the crystal's structure and ground state.", "The magnetic order is undecided, since the lowest states are too close to rank with confidence.", "In its magnetic order, a distortion strains the crystal by up to 1.0%, which is averaged out in the structure that is given."]}, "run_times": {"this_property": ["r²SCAN single point (16 atoms, 144 k-points, spin-polarised): 48 s on 8 vCPUs (Intel Xeon).", "NumPy and SciPy, dipolar sum over the spin density: 8 s on 8 vCPUs (Intel Xeon).", "r²SCAN single point with force-theorem magnetic anisotropy, continued from the converged state (16 atoms, 144 k-points, 1,152-point k-mesh for the non-self-consistent bands, spin-polarised): 7.5 min on 8 vCPUs (Intel Xeon).", "Together these used 67 vCPU-minutes."]}}